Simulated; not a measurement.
{"formula": "GeSeS", "space_group": "Pmm2", "property": "band gap", "method": {"name": "HSE06, without phonons or spin–orbit coupling, but for the values that name the coupling", "program": "dft"}, "notes": ["Coordinates of k are in the reciprocal axes of the conventional cell."], "structure": {"cell": {"a": 3.516, "b": 3.622, "c": 5.722}, "sites": [["Ge", "1a", 0, 0, 0], ["Se", "1b", 0, 0.5, 0.265], ["S", "1c", 0.5, 0, 0.7539]], "relaxed_in": "r²SCAN+rVV10", "starting_structure": "a calculated one from the Alexandria database"}, "values": {"band_gap_eV": 0.9, "gap_type": "direct", "valence_top_at": "zone-boundary point k = (0, 0.5, 0.5)", "conduction_bottom_at": "zone-boundary point k = (0, 0.5, 0.5)", "least_direct_gap_eV": 0.9, "band_gap_with_spin_orbit_eV": 0.92}, "ground_state": {"method": "r²SCAN+rVV10", "program": "dft", "energy_above_hull_meV_per_atom": 50, "band_gap_eV": 0.27, "magnetic_order": "none"}, "notes_on_the_results": {"notes": ["The gap with spin–orbit coupling is HSE06's, plus the 0.02 eV that the coupling adds to the gap in r²SCAN on this structure.", "The remaining notes are on the crystal's structure and ground state.", "The crystal's relaxation began in space group P1 with 3 atoms in the primitive cell, and ended within 0.03 Å of the higher symmetry of space group Pmm2."], "on_the_method": {"known_error": "In our tests on 27 semiconductors to which it gave under 1 eV, HSE06 missed the measured gap by 0.2 eV on average."}}, "run_times": {"this_property": ["HSE06 single point with band energies, 2 runs (3 atoms, 216 k-points): 14 s (bands at 2 k-points) and 17 s (bands at 5 k-points) on 16 vCPUs (AMD EPYC).", "r²SCAN single point, 2 runs (3 atoms): 6 s (120 k-points) and 9 s (480 k-points) on 4 vCPUs (AMD EPYC).", "r²SCAN single point with band energies, 2 runs (3 atoms, 288 k-points): 9 s (bands at 27 k-points) and 15 s (bands at 481 k-points) on 4 vCPUs (AMD EPYC).", "r²SCAN+SOC single point with band energies (3 atoms, 192 k-points, with a search for the band edges over many further k-points): 31 s on 4 vCPUs (AMD EPYC).", "Together these used 13 vCPU-minutes.", "Of these, the runs added for a study of the band edges with spin–orbit coupling (methods run: r²SCAN, r²SCAN+SOC) used 4.7 vCPU-minutes.", "A calculation may also rest on runs that weren't added for it."]}}